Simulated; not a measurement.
{"formula": "Pd12AlBi3", "space_group": "P4/mmm", "property": "orbital make-up of the electronic states", "method": {"name": "r²SCAN, with Löwdin's projections of the states", "program": "our DFT code", "known_error": "In our tests on 61 crystals, our DFT code and VASP agreed within 0.05 eV on a centre and 1 point on a share nine times in ten, but another choice of orbitals often changes a share by 10 to 60% of itself, and typically moves a centre by 0.1 eV, or by 0.3 for an early metal's d and 0.7 for a metal's p."}, "notes": ["Our DFT code projects the states on free atoms' orbitals, made orthogonal by Löwdin's method, and our own script averages over energy, so counts and shares are approximate.", "A shell's centre is the mean energy of the middle 80% of its filled states, over all its element's atoms, and its marks are the means around their 10% and 90% points. Its count includes its share of the bonds, so a formally empty shell has one too.", "Energies are from the Fermi level, and states are counted down to −12 eV, or −17 for Al 3p, Bi 6s and Bi 6p. A shell may have gaps between its marks, so its centre is a mean and needn't be a level. Weight in a distant band can pull a mark far out, and the centre too.", "Densities of states are of both spins, and are converged to about 5%, except beside narrow peaks and in dips. Those at the Fermi level are averaged over about 0.1 eV, so beside a steep edge they take in its tail.", "The rest of the states lies in shells that aren't named, such as most elements' outer s, or in no orbital, as between the atoms. Most metals' empty p shells aren't projected on, so their neighbours' counts and shares take in part of that weight.", "These states are calculated without spin–orbit coupling, which would split Bi 6p."], "values": {"filled_shells": {"Pd 4d": {"electrons_per_atom": 9.3, "centre_eV": -3.0, "lower_mark_eV": -4.9, "upper_mark_eV": -1.3}, "Al 3p": {"electrons_per_atom": 1.9, "centre_eV": -4.19, "lower_mark_eV": -6.1, "upper_mark_eV": -1.7}, "Bi 6s": {"electrons_per_atom": 1.7, "centre_eV": -11.52, "lower_mark_eV": -12.8, "upper_mark_eV": -2.7}, "Bi 6p": {"electrons_per_atom": 2.9, "centre_eV": -4.8, "lower_mark_eV": -6.4, "upper_mark_eV": -1.4}}, "states_at_the_fermi_level_per_eV_per_atom": 0.49, "mean_states_per_eV_per_atom_in_ranges_from_the_fermi_level": {"−1.5 to 0 eV": 0.69, "−0.3 to 0 eV": 0.28, "0 to 0.3 eV": 0.66, "0 to 1.5 eV": 0.45}, "shares_at_the_fermi_level_percent": {"Pd 4d": 55, "Bi 6p": 28, "Al 3p": 2, "Bi 6s": 2, "the rest": 13}, "states_at_the_fermi_level_per_eV_per_atom_of_its_element": {"Pd 4d": 0.36, "Al 3p": 0.15, "Bi 6s": 0.044, "Bi 6p": 0.74}}, "structure": {"cell": {"a": 4.058, "c": 16.074}, "sites": [["Pd", "1a", 0, 0, 0], ["Pd", "1b", 0, 0, 0.5], ["Pd", "2g", 0, 0, 0.2449], ["Pd", "4i", 0, 0.5, 0.1123], ["Pd", "4i", 0, 0.5, 0.3714], ["Al", "1c", 0.5, 0.5, 0], ["Bi", "1d", 0.5, 0.5, 0.5], ["Bi", "2h", 0.5, 0.5, 0.2389]], "relaxed_in": "r²SCAN", "starting_structure": "a calculated one from the Alexandria database"}, "ground_state": {"method": "r²SCAN", "program": "our DFT code", "energy_above_hull_meV_per_atom": 16, "magnetic_order": "none"}, "notes_on_the_results": {"notes": ["Within 1.5 eV of the Fermi level the density of states, per eV and atom and averaged over about 0.1 eV, is highest (1.49) at the lower end of that range. Within 1.5 eV of the Fermi level it is lowest (0.18) at −0.30 eV."]}, "run_times": {"this_property": ["Our DFT code, r²SCAN single point with density of states (16 atoms, 243 k-points, 1,024-point k-mesh for the density of states): 60 s on 16 vCPUs (Intel Xeon)."]}}